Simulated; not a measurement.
{"material": "amorphous La₄₁Hf₂₄Nb₁₈Ti₁₇ oxide", "family": "optical oxide films and glasses", "design": {"base": "La", "second": "Hf", "second_percent": 24, "third": "Ti", "third_percent": 17, "fourth": "Nb", "fourth_percent": 18}, "nominal_atomic_percent": {"Hf": 8.32, "La": 14.21, "Nb": 6.24, "O": 65.34, "Ti": 5.89}, "method": "One cell of this glass, which learned potentials quenched from the melt and DFT then relaxed. One cell's values scatter about the glass's. Springs kept the hot anions from pairing. So fast a quench leaves more disorder than a real glass has, and the composition may really crystallise or unmix. VASP then calculated the cells in r²SCAN+rVV10 at one k-point, without spin. A cell counts as relaxed if no force is over 0.15 eV/Å. A learned potential proposes how the ions follow a strain or a field, and directions in which it slides are pinned. That can leave one cell's modulus a fifth too high. The moduli are Voigt's averages, an upper bound. Neighbours are counted within 1.32 times the cation's usual distance to its three nearest anions, and their means are over the cations. The mean bond length averages each kind of bond's median. The formation energy is from the elements' crystals and molecules, whose runs had their own cutoff and k-meshes, with no correction. The electrons' responses are plain r²SCAN's. The spectrum is of independent electrons on a finer mesh, with the empty bands raised by HSE06's shift. Tauc's line is fitted where α is 30,000 to 200,000 per cm, and no gap is given where it ends well below the cells' lowest transitions. The index is at 633 nm, from ε∞ in a finite field, with that spectrum's dispersion.", "check_against_measurements": {"summary": "Against measurements on dense films and bulk glasses of oxides and oxynitrides, this method's mean error, and its root-mean-square error in a change, were: density 1% low and 5% (45 cases); Young's modulus 18% low and 21% (29 cases); index 1% high and 3% (34 cases); dielectric constant κ 3% low and 37% (76 cases); Tauc gap 13% low and 23% (31 cases, and 1 with no value). Over amorphous materials of all sorts, they were 1% high and 2% for 50 bond lengths, and 1% high and 13% for 53 coordination numbers. No formation energy or thermal conductivity was compared.", "properties": {"density": {"bar": "met", "least_change_taken_as_resolved": "12%"}, "Young's modulus": {"bar": "missed, with an error in a change of 21% (23% among films), against a bar of 11% and 64% for predicting no change", "least_change_taken_as_resolved": "26%"}, "refractive index": {"bar": "missed, with an error in a change of 4.1% among films, against a bar of 3.5% and 19% for predicting no change", "least_change_taken_as_resolved": "7%"}, "dielectric constant κ": {"bar": "missed, with an error in a change of 37% (45% among films), against a bar of 15% and 90% for predicting no change", "least_change_taken_as_resolved": "57%"}, "Tauc gap": {"bar": "missed, with an error in a change of 23%, against a bar of 9% and 39% for predicting no change", "least_change_taken_as_resolved": "26%"}, "mean bond length": {"bar": "missed, with an error in a change of 2.7% among films, against a bar of 2% and 22% for predicting no change", "least_change_taken_as_resolved": "4%"}, "mean coordination number": {"bar": "missed, with an error in a change of 13% (15% among films), against a bar of 10% and 69% for predicting no change", "least_change_taken_as_resolved": "17%"}}}, "known_limit": "In the comparison with measurements, five of nine films with much La or Zr had a calculated κ of 1.6 to 1.8 times the measured one, though two of LaLuO₃ had a third too little. So a rise in κ that comes from adding either may not be real.", "atoms_in_the_cell": {"Hf": 8, "La": 14, "Nb": 6, "O": 64, "Ti": 6}, "density_g_per_cm3": 6.35, "youngs_modulus_gpa": 110.508, "mean_coordination": 6.618, "mean_bond_length_angstrom": 2.256, "formation_energy_ev_per_atom": -3.55, "static_dielectric_constant": 24.535, "refractive_index": 2.131, "tauc_gap_ev": 4.511, "bulk_modulus_gpa": 98.884, "shear_modulus_gpa": 42.058, "electronic_dielectric_constant": 4.372, "hse06_gap_between_levels_at_gamma_ev": 4.42, "failures": [], "structure_from_the_learned_potential": {"cubic_cell_side_angstrom": 11.135, "positions_angstrom": {"Hf": [[8.246, 9.073, 4.847], [0.553, 7.412, 6.996], [9.886, 1.631, 5.395], [9.41, 6.08, 2.764], [6.209, 0.417, 5.065], [10.8, 0.3, 2.585], [3.648, 2.273, 8.011], [10.347, 10.439, 10.897]], "La": [[2.119, 1.261, 11.048], [2.367, 1.161, 4.743], [7.782, 8.815, 1.377], [4.821, 5.646, 1.06], [1.926, 8.286, 10.493], [6.213, 0.695, 10.791], [8.077, 5.994, 7.206], [3.911, 9.746, 7.3], [8.376, 9.926, 8.258], [7.625, 3.051, 2.98], [3.7, 5.646, 7.768], [4.505, 9.762, 2.625], [1.165, 3.826, 2.223], [0.47, 4.003, 8.875]], "Nb": [[9.664, 3.04, 0.194], [5.992, 6.197, 4.25], [9.974, 6.644, 10.244], [4.437, 2.528, 2.112], [1.761, 7.05, 3.258], [6.008, 7.603, 9.597]], "O": [[5.459, 7.391, 2.916], [9.425, 4.705, 10.239], [5.886, 6.561, 8.019], [8.915, 7.906, 3.377], [1.029, 5.412, 6.821], [2.921, 0.592, 6.955], [1.067, 10.36, 3.816], [7.35, 1.041, 8.82], [5.087, 4.557, 3.423], [9.699, 10.609, 4.56], [3.279, 3.615, 6.045], [1.619, 5.137, 4.37], [8.312, 10.254, 10.587], [0.599, 6.14, 10.469], [5.185, 3.687, 7.921], [7.124, 7.327, 5.359], [9.887, 8.586, 6.234], [1.275, 9.457, 6.787], [1.494, 1.719, 8.679], [9.58, 1.703, 3.35], [4.195, 6.934, 10.098], [1.34, 1.42, 2.342], [0.525, 3.277, 0.044], [5.732, 9.356, 8.976], [4.098, 0.842, 1.36], [8.056, 2.232, 0.67], [0.29, 6.485, 2.346], [2.562, 8.372, 2.24], [0.406, 0.486, 6.056], [7.798, 3.642, 7.726], [9.167, 6.814, 0.841], [1.196, 10.285, 0.314], [7.082, 10.105, 6.25], [9.865, 2.295, 9.482], [9.713, 4.139, 1.86], [2.768, 3.935, 8.868], [3.141, 2.981, 3.521], [7.486, 5.486, 3.081], [8.006, 7.511, 9.185], [9.192, 0.744, 7.074], [2.949, 5.755, 2.482], [9.899, 9.896, 1.682], [1.041, 7.76, 4.942], [7.685, 2.017, 5.303], [2.398, 10.203, 9.023], [5.795, 9.875, 0.844], [4.39, 10.561, 4.92], [5.691, 1.592, 3.416], [0.454, 2.797, 4.623], [5.31, 1.578, 6.496], [3.205, 3.422, 0.961], [6.479, 7.049, 0.21], [9.945, 5.318, 4.676], [2.172, 7.498, 8.156], [4.248, 1.307, 9.591], [6.95, 10.064, 3.616], [10.249, 6.516, 8.183], [5.836, 3.351, 1.202], [10.625, 8.464, 10.24], [10.451, 1.134, 0.661], [10.252, 3.278, 6.708], [6.552, 4.692, 5.64], [4.228, 6.219, 5.228], [10.74, 10.718, 8.872]], "Ti": [[1.148, 0.017, 7.993], [0.173, 9.813, 5.293], [0.133, 4.405, 5.494], [8.664, 2.061, 8.188], [6.361, 3.191, 6.642], [3.427, 4.586, 4.552]]}}, "structure_relaxed_by_dft": {"cubic_cell_side_angstrom": 11.108, "positions_angstrom": {"Hf": [[8.238, 9.058, 4.841], [0.558, 7.393, 6.984], [9.872, 1.632, 5.371], [9.387, 6.062, 2.752], [6.192, 0.408, 5.042], [10.805, 0.276, 2.566], [3.625, 2.286, 7.993], [10.305, 10.409, 10.87]], "La": [[2.106, 1.259, 11.015], [2.398, 1.14, 4.746], [7.745, 8.803, 1.397], [4.811, 5.611, 1.046], [1.901, 8.251, 10.49], [6.19, 0.697, 10.765], [8.086, 5.959, 7.149], [3.888, 9.693, 7.328], [8.34, 9.91, 8.24], [7.6, 3.036, 2.975], [3.693, 5.647, 7.737], [4.459, 9.735, 2.611], [1.148, 3.806, 2.246], [0.468, 4.04, 8.864]], "Nb": [[9.641, 3.024, 0.197], [5.988, 6.18, 4.237], [9.89, 6.643, 10.201], [4.416, 2.518, 2.099], [1.756, 7.016, 3.247], [6.008, 7.571, 9.582]], "O": [[5.448, 7.376, 2.901], [9.368, 4.711, 10.233], [5.903, 6.526, 8.014], [8.885, 7.88, 3.373], [1.065, 5.404, 6.809], [2.919, 0.578, 6.962], [1.113, 10.324, 3.808], [7.325, 1.059, 8.774], [5.077, 4.53, 3.401], [9.708, 10.576, 4.53], [3.264, 3.595, 6.038], [1.613, 5.143, 4.369], [8.271, 10.25, 10.578], [0.571, 6.15, 10.411], [5.176, 3.691, 7.924], [7.11, 7.31, 5.35], [9.851, 8.568, 6.232], [1.247, 9.447, 6.794], [1.498, 1.751, 8.635], [9.588, 1.689, 3.33], [4.189, 6.946, 10.071], [1.359, 1.42, 2.343], [0.516, 3.283, 0.059], [5.755, 9.331, 8.946], [4.066, 0.823, 1.368], [8.048, 2.192, 0.693], [0.293, 6.436, 2.335], [2.561, 8.293, 2.16], [0.416, 0.5, 6.036], [7.772, 3.652, 7.705], [9.151, 6.821, 0.85], [1.168, 10.257, 0.368], [7.065, 10.08, 6.237], [9.838, 2.321, 9.451], [9.676, 4.122, 1.866], [2.767, 3.953, 8.866], [3.135, 2.968, 3.524], [7.466, 5.466, 3.078], [8.034, 7.478, 9.183], [9.177, 0.735, 7.043], [2.954, 5.707, 2.51], [9.865, 9.862, 1.682], [1.037, 7.752, 4.929], [7.675, 1.996, 5.279], [2.357, 10.198, 9.046], [5.738, 9.823, 0.823], [4.365, 10.531, 4.898], [5.675, 1.563, 3.389], [0.459, 2.804, 4.621], [5.277, 1.588, 6.457], [3.189, 3.409, 0.948], [6.485, 6.983, 0.21], [9.919, 5.321, 4.678], [2.206, 7.512, 8.108], [4.243, 1.32, 9.57], [6.95, 10.049, 3.597], [10.23, 6.46, 8.13], [5.823, 3.323, 1.179], [10.573, 8.464, 10.168], [10.444, 1.137, 0.651], [10.208, 3.284, 6.699], [6.528, 4.672, 5.615], [4.22, 6.202, 5.219], [10.702, 10.755, 8.864]], "Ti": [[1.138, 0.041, 7.971], [0.188, 9.784, 5.275], [0.136, 4.399, 5.498], [8.651, 2.069, 8.143], [6.326, 3.181, 6.636], [3.422, 4.574, 4.536]]}}, "run_times": ["melt and quench on the learned potential PET-MAD-S 1.6 (with VASP's single points, to correct its pressure), 6 runs (98 to 101 atoms): 5,557 to 30,570 s each on 4 vCPUs (AMD EPYC, Intel Xeon).", "r²SCAN+rVV10 relaxation in VASP, 6 runs (98 to 101 atoms): 665 to 4,381 s each on 16 vCPUs (AMD EPYC, Intel Xeon).", "r²SCAN response to a field in VASP, 4 runs (98 to 101 atoms): 2,426 to 5,354 s each on 16 vCPUs (AMD EPYC, Intel Xeon).", "r²SCAN+rVV10 force constants in VASP, 4 runs (98 to 101 atoms): 908 to 4,085 s each on 16 vCPUs (AMD EPYC, Intel Xeon).", "r²SCAN+rVV10 elastic constants in VASP, 6 runs (98 to 101 atoms): 1,183 to 3,007 s each on 16 vCPUs (AMD EPYC, Intel Xeon).", "HSE06 levels in VASP, 4 runs (98 to 101 atoms): 522 to 757 s each on 16 vCPUs (AMD EPYC, Intel Xeon).", "r²SCAN optical spectrum in VASP, 4 runs (98 to 101 atoms): 1,148 to 2,100 s each on 16 vCPUs (AMD EPYC)."]}